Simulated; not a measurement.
{"formula": "Ba2Ag4InGa3", "space_group": "P-4m2", "property": "orbital make-up of the electronic states", "method": {"name": "r²SCAN, with Löwdin's projections of the states", "program": "our DFT code", "known_error": "In our tests on 61 crystals, our DFT code and VASP agreed within 0.05 eV on a centre and 1 point on a share nine times in ten, but another choice of orbitals often changes a share by 10 to 60% of itself, and typically moves a centre by 0.1 eV, or by 0.3 for an early metal's d and 0.7 for a metal's p."}, "notes": ["Our DFT code projects the states on free atoms' orbitals, made orthogonal by Löwdin's method, and our own script averages over energy, so counts and shares are approximate.", "A shell's centre is the mean energy of the middle 80% of its filled states, over all its element's atoms, and its marks are the means around their 10% and 90% points. Its count includes its share of the bonds, so a formally empty shell has one too.", "Energies are from the Fermi level, and states are counted down to −12 eV, or −17 for Ba 5p, In 5s, In 5p, Ga 4s and Ga 4p. A shell may have gaps between its marks, so its centre is a mean and needn't be a level. Weight in a distant band can pull a mark far out, and the centre too.", "Densities of states are of both spins, and are converged to about 5%, except beside narrow peaks and in dips. Those at the Fermi level are averaged over about 0.1 eV, so beside a steep edge they take in its tail.", "The rest of the states lies in shells that aren't named, such as most elements' outer s, or in no orbital, as between the atoms. Most metals' empty p shells aren't projected on, so their neighbours' counts and shares take in part of that weight.", "The empty d shell of Ba is projected on for the shares, and not for the counts.", "The d shell of Ba is wide enough to take in part of the neighbours' states, so its weight at the Fermi level can be too high.", "These states are calculated without spin–orbit coupling, which would split Ba 5p and In 5p."], "values": {"filled_shells": {"Ba 5p": {"electrons_per_atom": 6.0, "centre_eV": -13.67, "lower_mark_eV": -13.8, "upper_mark_eV": -13.2}, "Ag 4d": {"electrons_per_atom": 9.8, "centre_eV": -5.09, "lower_mark_eV": -5.8, "upper_mark_eV": -4.4}, "In 5s": {"electrons_per_atom": 1.4, "centre_eV": -5.27, "lower_mark_eV": -7.7, "upper_mark_eV": -1.7}, "In 5p": {"electrons_per_atom": 2.4, "centre_eV": -2.33, "lower_mark_eV": -6.9, "upper_mark_eV": -0.2}, "Ga 4s": {"electrons_per_atom": 1.5, "centre_eV": -6.03, "lower_mark_eV": -7.8, "upper_mark_eV": -1.8}, "Ga 4p": {"electrons_per_atom": 2.6, "centre_eV": -2.15, "lower_mark_eV": -6.0, "upper_mark_eV": -0.2}}, "states_at_the_fermi_level_per_eV_per_atom": 0.61, "mean_states_per_eV_per_atom_in_ranges_from_the_fermi_level": {"−1.5 to 0 eV": 0.46, "−0.3 to 0 eV": 0.61, "0 to 0.3 eV": 0.57, "0 to 1.5 eV": 0.45}, "shares_at_the_fermi_level_percent": {"Ga 4p": 48, "Ba 5d": 25, "In 5p": 11, "Ag 4d": 5, "Ga 4s": 2, "In 5s": 1, "the rest": 8}, "states_at_the_fermi_level_per_eV_per_atom_of_its_element": {"Ba 5d": 0.77, "Ag 4d": 0.075, "In 5s": 0.053, "In 5p": 0.69, "Ga 4s": 0.046, "Ga 4p": 0.97}}, "structure": {"cell": {"a": 4.732, "c": 10.859}, "sites": [["Ba", "2g", 0, 0.5, 0.2441], ["Ag", "1a", 0, 0, 0], ["Ag", "1b", 0.5, 0.5, 0], ["Ag", "2g", 0, 0.5, 0.6402], ["In", "1c", 0.5, 0.5, 0.5], ["Ga", "1d", 0, 0, 0.5], ["Ga", "2g", 0, 0.5, 0.8876]], "relaxed_in": "r²SCAN", "starting_structure": "a calculated one from the Alexandria database"}, "ground_state": {"method": "r²SCAN", "program": "our DFT code", "energy_above_hull_meV_per_atom": 56, "magnetic_order": "none"}, "notes_on_the_results": {"notes": ["Within 1.5 eV of the Fermi level the density of states, per eV and atom and averaged over about 0.1 eV, is highest (0.62) at −0.05 eV. It stays above half of that from −1.43 to +1.48 eV. Within 1.5 eV of the Fermi level it is lowest (0.28) at the lower end of that range."]}, "run_times": {"this_property": ["Our DFT code, r²SCAN single point with density of states, 2 runs (10 atoms, 256 k-points, 1,176-point k-mesh for the density of states): 34 to 45 s each on 16 vCPUs (AMD EPYC).", "Of these, the runs added for the analysis of the shells (methods run: r²SCAN) used 9.1 vCPU-minutes.", "Of these, the runs added for the analysis of the Fermi level (methods run: r²SCAN) used 12 vCPU-minutes.", "A calculation may also rest on runs that weren't added for it."]}}